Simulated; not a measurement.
{"material": "P4₂/mnm IrO₂(100) on Pbam Ru₅Si₃(010)", "family": "joints between two conductors", "design": {"substrate": "Ru5Si3", "film": "IrO2", "fit": 1}, "method": "One abrupt interface between two stoichiometric slabs in vacuum, at 0 K, with the film strained to the substrate. Indices are on the axes of each space group's standard setting. Each crystal was relaxed beforehand in r²SCAN+rVV10 in VASP. The learned potential PET-MAD ranked its faces and endings, and with D3 chose the arrangement, and but for magnetic metals and some other magnets set the film's thinning and inner displacements and each slab's far face, which DFT holds as they are. r²SCAN+rVV10 in our DFT code (PAW, 480 eV, dipole correction) relaxed up to 6 Å on each side of the interface, and the same atoms of each slab alone, for up to three pairs of endings. The values are those of the pair with the highest work of separation less the cost of its two cuts, which is the potential's less what the bare slabs gain in DFT.", "check_against_measurements": {"summary": "The works were compared with published values for 30 pairs. The 6 pairs of solid elements, whose values rest on estimated surface energies, were 0.27 J/m² off (root mean square), but the 24 of a metal on a carbide, nitride or boride, mostly measured as liquid drops and then raised by 28% (the median by which the solid metals' calculated surface energies exceed their liquids' measured surface tensions), were 1.3 J/m² too high on average, and their differences hardly beat predicting none (1.15 against 1.26 J/m²). The work functions of 41 faces, nearly all of elements, were 0.31 eV off, and 0.11 eV too low on average. Works between other compounds, and the distance, are unchecked. About a fifth of the library was added after this comparison: most of its magnets, ordered alloys and semimetals, every crystal of over 24 atoms, and those with Pr, Nd or a noble gas.", "properties": {"work of separation": {"bar": "missed, with an error in a change of 1.18 J/m², against a bar of 0.45 and 1.44 for predicting no change", "least_change_taken_as_resolved": "1.45 J/m²"}, "contact potential": {"bar": "missed, with an error in a change of 0.41 eV, against a bar of 0.30 and 0.82 for predicting no change", "least_change_taken_as_resolved": "0.45 eV"}}}, "warnings": ["Nothing tests how far the two crystals would react in time, or whether this interface could be grown. Other faces, endings or oxygen contents can give very different values."], "substrate": {"formula": "Ru5Si3", "space_group": "Pbam", "lattice_lengths_A": [5.232, 9.775, 4.016], "face": "(010)", "cells_in_the_ending": 1, "outer_planes_before_relaxing": "RuSi, RuSi at 1.2 Å, Ru at 2.2 Å, Ru at 2.7 Å", "on_the_relaxed_bare_face": "each element's outermost atom lies at a depth of 0.0 Å for Si and 0.1 Å for Ru", "bare_work_function_eV": 4.58}, "film": {"formula": "IrO2", "space_group": "P4_2/mnm", "lattice_lengths_A": [4.47, 4.47, 3.159], "face": "(100)", "cells_in_the_ending": 1, "outer_planes_before_relaxing": "O, Ir at 0.9 Å, O at 1.7 Å, O at 2.2 Å", "on_the_relaxed_bare_face": "each element's outermost atom lies at a depth of 0.0 Å for O and 0.9 Å for Ir", "note": "The lattice lengths are the unstrained crystal's, and the bare levels the strained film's.", "bare_work_function_eV": 6.28}, "fit": "3 cells of IrO₂(100) on 2 of Ru₅Si₃(010), with [01-1] along [100], in 42.0 Å² and 102 atoms; the film is strained by +3.8% and −4.4% in the plane and +1.0% along its normal", "values": {"work_of_separation_J_per_m2": 3.29, "shortest_distance_across_A": 1.69, "contact_potential_eV": 1.7}, "standard_errors": {}, "definitions": {"work_of_separation_J_per_m2": "The energy to part the interface into two relaxed slabs, with the film still strained.", "shortest_distance_across_A": "The shortest distance between an atom of the substrate and one of the film.", "contact_potential_eV": "The film's work function less the substrate's, on the bare faces that join."}, "search": ["the learned potential PET-MAD, with D3's dispersion, relaxed 48 placings of 3 pairs of endings, and has a work of separation of 3.32 J/m² for this one", "Ru₅Si₃ ends, before relaxing and in one cell of its face, in RuSi, RuSi at 1.2 Å, Ru at 2.2 Å, Ru at 2.7 Å", "IrO₂ ends, before relaxing and in one cell of its face, in O, Ir at 0.9 Å, O at 1.7 Å, O at 2.2 Å"], "other_endings": ["in the same DFT with Ru₅Si₃ ending in RuSi, Ru at 1.2 Å, Ru at 1.6 Å, RuSi at 2.6 Å, which ranks 0.36 J/m² behind: contact potential +1.58 eV and work of separation 2.94 J/m², with a bare work function of 4.70 eV for Ru₅Si₃ and O–Si nearest across (its joined cell's furthest atom, of Ru, moved 0.72 Å)", "in the same DFT with Ru₅Si₃ ending in RuSi, RuSi at 1.3 Å, RuSi at 2.5 Å, which ranks 0.42 J/m² behind: contact potential +1.47 eV and work of separation 3.15 J/m², with a bare work function of 4.81 eV for Ru₅Si₃ and O–Si nearest across (its joined cell's furthest atom, of Si, moved 0.40 Å)"], "bonding": "shortest distance across 1.69 Å (O–Si, the film's atom first); contacts within 1.17 times their covalent radii and 0.7 Å of both atoms' shortest: O–Si 4.8 per nm² at 1.69–1.76 Å, O–Ru 4.8 per nm² at 2.02–2.22 Å, Ir–Si 2.4 per nm² at 2.42 Å, Ir–Ru 7.1 per nm² at 2.48–2.87 Å", "structure": {"cell_A": [[0.0, 5.232, 0.0], [-8.032, 0.0, 0.0], [0.0, 0.0, 40.96]], "symbols": "Ru Si Ru Ru Si Ru Ru Si Ru Si Ru Ru Si Ru Ru Si Ru Si Ru Ru Si Ru Ru Si Ru Si Ru Ru Si Ru Ru Si Ru Si Ru Ru Si Ru Ru Si Ru Si Ru Ru Si Ru Ru Si O Ir O O Ir O O Ir O O Ir O O Ir O O Ir O O Ir O O Ir O O Ir O O Ir O O Ir O O Ir O O Ir O O Ir O O Ir O O Ir O O Ir O O Ir O", "substrate_atoms": 48, "positions_from_the_learned_potential_A": [[-2.01, 4.87, 6.67], [-2.01, 2.36, 6.75], [-4.01, 0.76, 7.44], [-4.02, 3.3, 7.85], [-2.01, 4.41, 8.94], [-2.01, 1.72, 9.11], [-4.02, 5.2, 10.05], [-4.02, 2.63, 10.13], [-2.01, 3.49, 11.23], [-2.01, 0.68, 11.45], [-4.02, 1.79, 12.34], [-4.02, 4.41, 12.79], [-2.01, 3.3, 13.67], [-2.01, 0.87, 13.94], [-3.96, 2.62, 15.01], [-4.0, 0.0, 14.99], [-2.01, 4.49, 16.2], [-2.02, 1.97, 16.26], [-4.29, 0.74, 17.24], [-4.0, 3.3, 17.78], [-1.98, 4.21, 18.59], [-1.98, 1.35, 18.51], [-4.2, 5.18, 19.71], [-3.65, 2.28, 19.95], [-6.02, 4.87, 6.67], [-6.03, 2.36, 6.75], [-8.03, 0.76, 7.44], [-0.0, 3.3, 7.85], [-6.02, 4.41, 8.94], [-6.02, 1.72, 9.11], [-8.03, 5.2, 10.05], [-8.03, 2.63, 10.13], [-6.02, 3.49, 11.23], [-6.02, 0.68, 11.45], [0.0, 1.79, 12.34], [0.0, 4.41, 12.79], [-6.02, 3.3, 13.67], [-6.02, 0.87, 13.94], [-0.06, 2.59, 14.99], [-0.01, 5.19, 15.01], [-6.01, 4.26, 15.99], [-6.04, 1.93, 16.25], [-7.78, 0.68, 17.26], [-8.01, 3.22, 17.63], [-6.17, 4.54, 18.45], [-5.98, 1.91, 19.25], [-0.12, 4.8, 19.87], [-0.23, 2.29, 19.81], [-5.31, 2.55, 34.29], [-6.32, 3.89, 33.32], [-4.46, 3.8, 32.5], [-7.14, 2.95, 31.86], [-6.32, 1.33, 31.06], [-5.49, 4.97, 30.22], [-5.49, 2.36, 29.62], [-6.33, 3.95, 28.78], [-4.5, 3.78, 27.94], [-7.17, 2.91, 27.36], [-6.33, 1.32, 26.52], [-5.51, 4.95, 25.7], [-5.51, 2.33, 25.06], [-6.34, 3.94, 24.23], [-4.46, 3.84, 23.54], [-7.13, 3.01, 22.68], [-6.29, 1.35, 21.9], [-5.46, 4.86, 21.24], [-7.99, 4.3, 34.29], [-0.97, 0.4, 33.32], [-7.14, 0.31, 32.5], [-1.79, 4.69, 31.86], [-0.97, 3.08, 31.06], [-0.13, 1.49, 30.22], [-0.14, 4.11, 29.62], [-0.98, 0.46, 28.78], [-7.18, 0.29, 27.94], [-1.82, 4.65, 27.36], [-0.98, 3.07, 26.52], [-0.15, 1.47, 25.7], [-0.15, 4.08, 25.05], [-0.95, 0.47, 24.24], [-7.11, 0.38, 23.49], [-1.78, 4.74, 22.74], [-0.98, 3.12, 21.93], [-0.18, 1.28, 21.25], [-2.63, 0.81, 34.29], [-3.65, 2.15, 33.32], [-1.78, 2.05, 32.5], [-4.46, 1.21, 31.86], [-3.64, 4.82, 31.06], [-2.81, 3.23, 30.22], [-2.82, 0.62, 29.62], [-3.65, 2.2, 28.78], [-1.82, 2.03, 27.94], [-4.5, 1.16, 27.36], [-3.66, 4.81, 26.52], [-2.82, 3.21, 25.71], [-2.81, 0.58, 25.07], [-3.64, 2.2, 24.27], [-1.78, 2.09, 23.49], [-4.45, 1.26, 22.75], [-3.65, 4.83, 22.05], [-2.95, 3.07, 21.26]], "relaxed_positions_A": [[-2.01, 4.87, 6.67], [-2.01, 2.36, 6.75], [-4.01, 0.76, 7.44], [-4.02, 3.3, 7.85], [-2.01, 4.41, 8.94], [-2.01, 1.72, 9.11], [-4.02, 5.2, 10.05], [-4.02, 2.63, 10.13], [-2.01, 3.49, 11.23], [-2.01, 0.68, 11.45], [-4.02, 1.79, 12.34], [-4.02, 4.41, 12.79], [-2.01, 3.3, 13.67], [-2.01, 0.87, 13.94], [-3.95, 2.64, 15.0], [-3.99, -0.0, 14.99], [-2.0, 4.5, 16.23], [-2.04, 1.95, 16.27], [-4.26, 0.75, 17.24], [-4.0, 3.3, 17.75], [-1.98, 4.2, 18.65], [-1.98, 1.35, 18.51], [-4.21, 5.16, 19.72], [-3.61, 2.25, 19.98], [-6.02, 4.87, 6.67], [-6.03, 2.36, 6.75], [-8.03, 0.76, 7.44], [-0.0, 3.3, 7.85], [-6.02, 4.41, 8.94], [-6.02, 1.72, 9.11], [-8.03, 5.2, 10.05], [-8.03, 2.63, 10.13], [-6.02, 3.49, 11.23], [-6.02, 0.68, 11.45], [0.0, 1.79, 12.34], [0.0, 4.41, 12.79], [-6.02, 3.3, 13.67], [-6.02, 0.87, 13.94], [-0.07, 2.6, 15.0], [-0.01, 5.22, 15.01], [-6.02, 4.26, 15.99], [-6.02, 1.94, 16.25], [-7.77, 0.71, 17.28], [-7.99, 3.23, 17.64], [-6.13, 4.5, 18.44], [-5.95, 1.95, 19.25], [-0.08, 4.86, 19.87], [-0.21, 2.29, 19.84], [-5.36, 2.56, 34.31], [-6.37, 3.9, 33.34], [-4.5, 3.81, 32.52], [-7.19, 2.96, 31.88], [-6.37, 1.34, 31.08], [-5.53, 4.98, 30.24], [-5.54, 2.37, 29.64], [-6.38, 3.96, 28.8], [-4.54, 3.79, 27.96], [-7.22, 2.92, 27.38], [-6.37, 1.33, 26.54], [-5.53, 4.97, 25.73], [-5.53, 2.35, 25.1], [-6.37, 3.95, 24.27], [-4.51, 3.85, 23.58], [-7.15, 3.02, 22.74], [-6.29, 1.39, 21.96], [-5.46, 4.92, 21.29], [-8.03, 4.31, 34.31], [-1.01, 0.41, 33.34], [-7.18, 0.32, 32.52], [-1.83, 4.7, 31.88], [-1.01, 3.09, 31.08], [-0.18, 1.5, 30.24], [-0.18, 4.12, 29.64], [-1.02, 0.47, 28.8], [-7.22, 0.3, 27.96], [-1.86, 4.66, 27.38], [-1.01, 3.08, 26.54], [-0.17, 1.49, 25.73], [-0.17, 4.1, 25.08], [-0.98, 0.48, 24.27], [-7.14, 0.38, 23.52], [-1.79, 4.78, 22.75], [-0.98, 3.14, 21.97], [-0.19, 1.31, 21.31], [-2.68, 0.82, 34.31], [-3.69, 2.16, 33.34], [-1.83, 2.06, 32.52], [-4.51, 1.22, 31.88], [-3.69, 4.83, 31.08], [-2.86, 3.24, 30.24], [-2.86, 0.63, 29.64], [-3.7, 2.21, 28.8], [-1.86, 2.04, 27.96], [-4.54, 1.17, 27.38], [-3.69, 4.82, 26.54], [-2.85, 3.23, 25.74], [-2.83, 0.6, 25.1], [-3.67, 2.21, 24.31], [-1.81, 2.13, 23.54], [-4.45, 1.28, 22.79], [-3.67, 4.84, 22.12], [-2.95, 3.08, 21.3]], "largest_force_eV_per_A": 0.065}, "run_times": ["structure search with the learned potential PET-MAD and D3 (102 atoms): 323 s on 16 vCPUs (AMD EPYC).", "r²SCAN+rVV10 relaxation of a slab in our DFT code, 7 runs (48 to 102 atoms): 49 to 1,028 s each on 16 vCPUs (AMD EPYC, Intel Xeon).", "r²SCAN+rVV10 single point of a slab in our DFT code, 7 runs (48 to 102 atoms): 24 to 360 s each on 16 vCPUs (AMD EPYC, Intel Xeon)."]}